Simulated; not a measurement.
{"formula": "TiVMoCo", "space_group": "F-43m", "property": "orbital make-up of the electronic states", "method": {"name": "r²SCAN, with Löwdin's projections of the states", "program": "our DFT code", "known_error": "In our tests on 61 crystals, our DFT code and VASP agreed within 0.05 eV on a centre and 1 point on a share nine times in ten, but another choice of orbitals often changes a share by 10 to 60% of itself, and typically moves a centre by 0.1 eV, or by 0.3 for an early metal's d and 0.7 for a metal's p."}, "notes": ["Our DFT code projects the states on free atoms' orbitals, made orthogonal by Löwdin's method, and our own script averages over energy, so counts and shares are approximate.", "A shell's centre is the mean energy of the middle 80% of its filled states, over all its element's atoms, and its marks are the means around their 10% and 90% points. Its count includes its share of the bonds, so a formally empty shell has one too.", "Energies are from the Fermi level, and states are counted down to −12 eV, or −17 for Ti 3d, V 3d and Mo 4d. A shell may have gaps between its marks, so its centre is a mean and needn't be a level. Weight in a distant band can pull a mark far out, and the centre too.", "Densities of states are of both spins, and are converged to about 5%, except beside narrow peaks and in dips. Those at the Fermi level are averaged over about 0.1 eV, so beside a steep edge they take in its tail.", "The rest of the states lies in shells that aren't named, such as most elements' outer s, or in no orbital, as between the atoms. Most metals' empty p shells aren't projected on, so their neighbours' counts and shares take in part of that weight.", "The remaining notes are on the crystal's structure and ground state.", "r²SCAN puts the magnetic metals Cr, Fe and Co too low in energy beside many of their compounds, so one that has been made can seem unstable, most of all where that element is among its competing phases.", "r²SCAN can give a metal moments that are too large, or that the real one lacks, and can choose the wrong order."], "values": {"filled_shells": {"Ti 3d": {"electrons_per_atom": 2.9, "centre_eV": -2.13, "lower_mark_eV": -4.0, "upper_mark_eV": -0.7}, "V 3d": {"electrons_per_atom": 3.8, "centre_eV": -2.01, "lower_mark_eV": -3.7, "upper_mark_eV": -0.7}, "Mo 4d": {"electrons_per_atom": 5.6, "centre_eV": -2.2, "lower_mark_eV": -4.0, "upper_mark_eV": -0.8}, "Co 3d": {"electrons_per_atom": 7.8, "centre_eV": -2.3, "lower_mark_eV": -3.6, "upper_mark_eV": -0.9}}, "states_at_the_fermi_level_per_eV_per_atom": 0.39, "mean_states_per_eV_per_atom_in_ranges_from_the_fermi_level": {"−1.5 to 0 eV": 1.18, "−0.3 to 0 eV": 0.3, "0 to 0.3 eV": 0.54, "0 to 1.5 eV": 1.13}, "shares_at_the_fermi_level_percent": {"V 3d": 35, "Ti 3d": 16, "Mo 4d": 15, "Co 3d": 15, "the rest": 19}, "states_at_the_fermi_level_per_eV_per_atom_of_its_element": {"Ti 3d": 0.25, "V 3d": 0.54, "Mo 4d": 0.24, "Co 3d": 0.23}}, "structure": {"cell": {"a": 6.013}, "sites": [["Ti", "4a", 0, 0, 0], ["V", "4b", 0.5, 0.5, 0.5], ["Mo", "4c", 0.25, 0.25, 0.25], ["Co", "4d", 0.75, 0.75, 0.75]], "relaxed_in": "r²SCAN", "starting_structure": "a calculated one from the Alexandria database"}, "ground_state": {"method": "r²SCAN", "program": "our DFT code", "energy_above_hull_meV_per_atom": 102, "magnetic_order": "antiferromagnetic"}, "notes_on_the_results": {"notes": ["Within 1.5 eV of the Fermi level the density of states, per eV and atom and averaged over about 0.1 eV, is highest (2.06) at −1.45 eV. It stays above half of that from −2.88 to −0.48 eV, which reaches beyond those 1.5 eV. Within 1.5 eV of the Fermi level it is lowest (0.28) at −0.20 eV."]}, "run_times": {"this_property": ["Our DFT code, r²SCAN single point with density of states (8 atoms, 384 k-points, 2,816-point k-mesh for the density of states, spin-polarised): 72 s on 16 vCPUs (AMD EPYC)."]}}